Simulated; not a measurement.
{"formula": "Ba2NH", "space_group": "R-3m", "property": "electric field gradients and quadrupole couplings", "method": {"name": "r²SCAN", "program": "dft", "known_error": "In our tests on 74 crystals, 83 quadrupole couplings of various elements lay typically 10% from the measured ones, and within 25% four times in five, though small ones can be far off."}, "notes": ["The gradients are for atoms at rest. Vzz is the tensor's principal value of largest size. A coupling is the size of eQVzz/h, for the isotope's tabulated quadrupole moment Q (Stone, IAEA, INDC(NDS)-0833, 2021).", "Our tests had no ²H, and no ¹⁴N in a molecule. Where water or a CH₃, NH₃ or NH₄ group turns, a measured coupling is an average, and can be far smaller.", "The remaining notes are on the crystal's structure and ground state.", "A real form can lie above another if it is made at high pressure or temperature. DFT can also misrank two forms, as r²SCAN puts rutile above anatase, and hcp Co above bcc.", "The gap in r²SCAN is typically 20 to 30% too narrow, by our tests."], "structure": {"cell": {"a": 4.008, "c": 20.714}, "sites": [["Ba", "6c", 0, 0, 0.2609], ["N", "3a", 0, 0, 0], ["H", "3b", 0, 0, 0.5]], "relaxed_in": "r²SCAN", "starting_structure": "a measured one from the Crystallography Open Database"}, "values": {"sites": {"Ba": {"Vzz_1e21_V_per_m2": 2.14, "asymmetry": 0.0, "isotope": "137Ba", "quadrupole_coupling_size_MHz": 12.2, "highest_NQR_line_MHz": 6.09}, "N": {"Vzz_1e21_V_per_m2": 0.43, "asymmetry": 0.0, "Vzz_axis": "along c", "isotope": "14N", "quadrupole_coupling_size_MHz": 0.214, "highest_NQR_line_MHz": 0.16}, "H": {"Vzz_1e21_V_per_m2": 0.036, "asymmetry": 0.0, "isotope": "2H", "quadrupole_coupling_size_MHz": 0.0025, "highest_NQR_line_MHz": 0.0018}}}, "ground_state": {"method": "r²SCAN", "program": "dft", "energy_above_hull_meV_per_atom": 13, "magnetic_order": "none"}, "notes_on_the_results": {"notes": ["By Löwdin's projections, N's p orbital along the axis of Vzz holds 1.38 electrons, and the two across it 1.38 each on average. These counts move charge from anions to cations, so they compare only between sites with like neighbours, and to about 0.03 electron. In our tests an imbalance of under 0.2 electron followed the gradient poorly.", "The remaining notes are on the crystal's structure and ground state.", "The crystal lies 13 meV per atom above another structure of this formula, one from OQMD in space group P-3m1."]}, "run_times": {"this_property": ["r²SCAN single point with electric field gradients (4 atoms, 400 k-points): 5 s on 4 vCPUs (AMD EPYC).", "r²SCAN single point (4 atoms, 400 k-points): 4 s on 4 vCPUs (AMD EPYC).", "Together these used 36 vCPU-seconds."]}}